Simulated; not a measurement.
{"formula": "LaTaAsO", "space_group": "P4/nmm", "property": "Bader charges", "method": {"name": "r²SCAN, with Bader's analysis of the density", "program": "our DFT code", "known_error": "In our tests on over 100 crystals, our DFT code's and VASP's mean charges of an element differed by 0.01 e in the median, and by about 0.3 e at most, in perchlorates, where our DFT code's match a calculation with all the electrons."}, "notes": ["A Bader charge is not an oxidation state: in a salt it's usually smaller, and in an alloy it also counts how the atoms share the space.", "Our own script averages the atoms' charges, and gives any maximum of the density on a bond between two like atoms of a non-metal or metalloid to those atoms.", "Electrons between the atoms, as in an electride, count as an atom's unless the density has a maximum there.", "The values leave out spin–orbit coupling."], "caution": "The crystal's structure or ground state is in some doubt; see the notes after the results.", "structure": {"origin_choice": 2, "cell": {"a": 4.038, "c": 9.558}, "sites": [["La", "2c", 0.25, 0.25, 0.3702], ["Ta", "2a", 0.75, 0.25, 0], ["As", "2c", 0.25, 0.25, 0.8164], ["O", "2b", 0.75, 0.25, 0.5]], "relaxed_in": "r²SCAN", "starting_structure": "a calculated one from the Open Quantum Materials Database"}, "values": {"mean_charges_e": {"La": 1.99, "Ta": 0.75, "As": -1.4, "O": -1.34}, "mean_basin_volumes_Å3": {"La": 19.4, "Ta": 18.2, "As": 27.2, "O": 13.1}}, "ground_state": {"method": "r²SCAN", "program": "our DFT code", "energy_above_hull_meV_per_atom": 52, "magnetic_order": "ferromagnetic", "kind_of_order_is_decided_in_this_method": false}, "notes_on_the_results": {"notes": ["The remaining notes are on the crystal's structure and ground state.", "The magnetic order is undecided, since the lowest states are too close to rank with confidence. DFT often gives a metal weak moments that the real one lacks, so this one's may not be real."]}, "run_times": {"this_property": ["Our DFT code, r²SCAN single point with Bader charges (8 atoms, 576 k-points, spin-polarised): 69 s on 4 vCPUs (AMD EPYC)."]}}